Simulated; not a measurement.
{"formula": "Na2AgInI6", "space_group": "R3", "property": "relaxed structure and formation energy", "method": {"name": "r²SCAN+rVV10", "program": "our DFT code"}, "notes": ["DFT took every step of the relaxation. No distortion of lower symmetry was looked for, except any that an order of spins or orbitals brings, so the crystal may be unstable against one.", "The values with spin–orbit coupling rest on a further run, with no atom moved. All the others leave it out. In our tests on six compounds, our DFT code and VASP differed by 0.01 eV per atom on average in the coupling's effect on the formation energy.", "The hull is built from a list of measured and predicted phases of these elements, in the same method. Most of those were relaxed by a learned potential and then loosely by DFT, which in a few left the potential's cell as it was.", "In our tests the cohesive energies of 22 transition metals missed by 0.4 eV per atom on average, and a compound carries its elements' errors in proportion.", "A label such as Na1 counts that element's sites, in the structure's order.", "The formation energy is relative to bcc Na, fcc Ag, fcc In and solid I₂.", "Our list of phases has no other structure of this formula, so none was compared.", "r²SCAN+rVV10 puts Cu's and Ag's filled d levels too high, so such a compound's gap is typically 1 to 2 eV too narrow, and can close.", "With spin–orbit coupling a gap in r²SCAN+rVV10 is usually too narrow, so it needn't be nearer the real one than the gap without."], "caution": "Some of these results are doubtful; see the notes after them.", "structure": {"cell": {"a": 7.749, "c": 20.93}, "sites": [["Na", "3a", 0, 0, 0], ["Na", "3a", 0, 0, 0.4822], ["Ag", "3a", 0, 0, 0.2091], ["In", "3a", 0, 0, 0.8021], ["I", "9b", -0.0031, 0.6966, 0.8937], ["I", "9b", 0.0321, 0.3422, 0.3955]], "relaxed_in": "r²SCAN+rVV10", "before_relaxation": {"source": "a calculated one from the Alexandria database", "space_group": "R3", "cell": {"a": 7.89, "c": 21.998}, "sites": [["Na", "3a", 0, 0, 0], ["Na", "3a", 0, 0, 0.4823], ["Ag", "3a", 0, 0, 0.2147], ["In", "3a", 0, 0, 0.7989], ["I", "9b", 0.0029, 0.7047, 0.8909], ["I", "9b", 0.0337, 0.3421, 0.3975]]}}, "values": {"formation_energy_eV_per_atom": -0.856, "energy_above_hull_meV_per_atom": 33, "cohesive_energy_eV_per_atom": 2.54, "band_gap_eV": 1.97, "gap_is_direct": false, "least_direct_gap_eV": 1.99, "density_g_per_cm3": 4.71, "volume_Å3_per_atom": 36.28, "magnetic_order": "none", "formation_energy_with_spin_orbit_eV_per_atom": -0.844, "band_gap_with_spin_orbit_eV": 1.76, "least_direct_gap_with_spin_orbit_eV": 1.78, "dimensions_of_bonding": 3, "is_polar": true, "nearest_neighbours_Å": {"Ag–I": 2.76, "In–I": 2.87, "Na–I": 3.09}, "neighbours": {"Na1": "6 I (3 at 3.09 and 3 at 3.23 Å) [NaI₆ octahedron, angles 78 to 103°]", "Na2": "6 I (3 at 3.12 and 3 at 3.15 Å) [NaI₆ octahedron, angles 82 to 96°]", "Ag": "3 I at 2.76 Å [AgI₃, with angles of 118°]", "In": "6 I (3 at 2.87 and 3 at 3.02 Å) [InI₆ octahedron, angles 84 to 94°]", "I1": "1 Ag at 2.76 Å, 1 In at 3.02 Å and 2 Na at 3.15 and 3.23 Å", "I2": "1 In at 2.87 Å and 2 Na at 3.09 and 3.12 Å"}, "lowest_mixture_of_other_formulas": [{"formula": "AgInI4", "space_group": "I-4", "share_of_atoms": 0.6, "formation_energy_eV_per_atom": -0.5, "structure_is_from": "Alexandria"}, {"formula": "NaI", "space_group": "Fm-3m", "share_of_atoms": 0.4, "formation_energy_eV_per_atom": -1.472, "structure_is_from": "the Materials Project"}], "energy_above_that_mixture_meV_per_atom": 33, "lower_form_from_a_second_start": {"space_group": "R3", "cell": {"a": 7.532, "c": 21.746}, "sites": [["Na", "3a", 0, 0, 0], ["Na", "3a", 0, 0, 0.498], ["Ag", "3a", 0, 0, 0.1591], ["In", "3a", 0, 0, 0.8251], ["I", "9b", 0.0157, 0.692, 0.9054], ["I", "9b", 0.0172, 0.3462, 0.4139]]}}, "notes_on_the_results": {"notes": ["Through its 6 I, Na1 shares a face with 1 In, and corners with 6 Na (Na–I–Na 123 to 136°), 3 Ag and 3 In. Through its 6 I, Na2 shares edges with 3 In, and corners with 6 Na (Na–I–Na 123 to 136°) and 3 Ag. Through its 3 I, Ag shares corners with 6 Na and 3 In. Through its 6 I, In shares a face with 1 Na, edges with 3 Na, and corners with 3 Na and 3 Ag.", "Started from a learned potential's guess instead, DFT relaxes the crystal into another form, with space group R3 and 35.61 Å³ per atom, which is 9 meV per atom lower, and which the energy above the hull doesn't count.", "Neighbours in that form: Na1 has 6 I (3 at 3.13 and 3 at 3.15 Å) and 1 Ag at 3.46 Å [NaI₆ octahedron, angles 82 to 93°]. Na2 has 6 I (3 at 3.11 and 3 at 3.13 Å) [NaI₆ octahedron, angles 85 to 96°]. Ag has 6 I (3 at 3.04 and 3 at 3.10 Å) and 1 Na at 3.46 Å [AgI₆ octahedron, angles 85 to 93°]. In has 6 I (3 at 2.94 and 3 at 2.95 Å) [InI₆ octahedron]. I1 has 1 In at 2.95 Å, 1 Ag at 3.04 Å and 2 Na at 3.11 and 3.15 Å. I2 has 1 In at 2.94 Å, 1 Ag at 3.10 Å and 2 Na at 3.13 Å. The shortest Na–In distance is 3.80 Å.", "The other values and the later notes are of the crystal, and not of that form.", "No moments survive from a start with parallel spins.", "The band gap is indirect, from a point near k = (0, 0, 0.72) to Γ. At their nearest, the two edges' k-points lie 0.22 Å⁻¹ apart. The least direct gap lies at Γ. Here k is in the reciprocal axes of the conventional cell."], "on_the_method": {"known_error": "On compounds with a large volume per atom in our tests, it missed measured formation enthalpies by 0.06 eV per atom and volumes by 1.7% on average. Its competing phases and elements may have used any of our builds. Put on one zero, their energies agreed within 0.13 meV per atom in nine of ten, but about one magnetic run in fifty ended in another state."}}, "run_times": {"relaxation_and_ground_state": ["The learned potential PET-MAD, first guess at the structure, which DFT may not use (10 atoms): 12 s on 4 vCPUs (AMD EPYC).", "Our DFT code, r²SCAN+rVV10 single point, 3 runs (10 atoms): from 7 s (16 k-points) to 51 s (3×3×3 k-mesh, spin-polarised) on 4 vCPUs (Intel Xeon), summing to 81 s.", "Our DFT code, r²SCAN+rVV10 relaxation, 3 runs (10 atoms): from 22 s (16 k-points, 5 steps) to 32 s (25 k-points, 6 steps) on 4 vCPUs (Intel Xeon), summing to 80 s.", "Our DFT code, r²SCAN+rVV10 relaxation, 2 runs (10 atoms, 2 steps): 11 s (100 k-points) and 12 s (5×5×5 k-mesh) on 16 vCPUs.", "Our DFT code, r²SCAN+rVV10 single point with band energies (10 atoms, 3×3×3 k-mesh, bands at 53 k-points): 17 s on 16 vCPUs (Intel Xeon).", "Our DFT code, r²SCAN+rVV10 single point with band energies, 2 runs (10 atoms, 3×3×3 k-mesh): 13 s (bands at 13 k-points) and 15 s (bands at 9 k-points) on 4 vCPUs (Intel Xeon).", "Our DFT code, r²SCAN+rVV10+SOC single point with band energies, 2 runs (10 atoms, 16 k-points): 20 s (with a search for the band edges over many further k-points) and 23 s (bands at 9 k-points) on 16 vCPUs (Intel Xeon).", "Together these used 36 vCPU-minutes."]}}